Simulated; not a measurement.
{"formula": "CaPdCd2", "space_group": "Pnma", "property": "optical response and colour of a metal", "method": {"name": "r²SCAN", "program": "dft", "known_error": "In our tests on 21 metals, its reflectance near 633 nm missed the measured one by 4 percentage points in the median, but by 19 to 28 in copper, TiN and AuAl₂, and in an earlier test by 38 in VN."}, "notes": ["The spectrum is that of independent particles, without local fields or spin–orbit coupling. The free electrons' damping isn't calculated, but taken as 0.1 eV. The transitions between bands are smeared by 0.1 eV, and their lifetimes, which would smooth peaks and dips, are left out.", "A reflectance is a flat surface's at normal incidence, and the colour is that of its mirror reflection in daylight. They and ε are means over polarisations. The film is free-standing and has that mean ε, and the sunlight is AM1.5G. The sphere is far smaller than the wavelength, and a value for a range is a mean over photon energy.", "The lowest plasmon is taken as the first energy at which ε₁ rises through zero with an ε₂ under 2, or under 5 if that zero is sharp. The strongest peak of energy loss can lie far higher. Over 8 eV ε₁ often grazes zero, so the plasmon can be many eV wide, and another zero could have counted. Its energy hasn't been tested against measurement."], "structure": {"cell": {"a": 7.958, "b": 8.117, "c": 5.533}, "sites": [["Ca", "4c", 0.0344, 0.25, 0.1008], ["Pd", "4c", 0.3788, 0.25, 0.882], ["Cd", "8d", 0.1724, 0.0555, 0.5944]], "relaxed_in": "r²SCAN", "starting_structure": "a calculated one from the Materials Project"}, "values": {"unscreened_plasma_energy_of_free_electrons_eV": 4.23, "least_unscreened_plasma_energy_over_polarisations_eV": 3.84, "polarisation_of_plasmon_and_onset": "along b", "lowest_plasmon_eV": 8.41, "interband_onset_eV": null, "reflectance_percent": {"450 nm": 49, "550 nm": 63, "633 nm": 69, "650 nm": 69}, "permittivity_at_633_nm": {"ε1": -10, "ε2": 12}, "interband_ε2": {"0.5 eV": 91, "0.75 eV": 55, "1 eV": 32, "1.25 eV": 21, "1.5 eV": 15, "2 eV": 11, "3 eV": 7.9, "5 eV": 3.8}, "plasmonic_quality_−ε1/ε2_at_633_nm": 0.82, "colour_CIELAB": {"L*": 83, "a*": 2, "b*": 13, "C*": 13}, "sunlight_absorbed_by_an_opaque_piece_percent": 31, "daylight_through_a_10_nm_film_percent": 40, "width_of_hyperbolic_range_eV": 0.0, "absorption_of_a_small_sphere_in_water_um2_per_um3": {"400 to 700 nm": 29, "700 to 1350 nm": 4.6}, "mean_interband_ε2_from_800_to_2500_nm": 37}, "ground_state": {"method": "r²SCAN", "program": "dft", "energy_above_hull_meV_per_atom": 0, "magnetic_order": "none"}, "notes_on_the_results": {"notes": ["The free electrons' plasma energy is 4.23 eV (4.2 along a, 4.6 along b and 3.8 along c). The plasmon is given for light polarised along b, where the crystal conducts best. With the transitions between bands, the lowest plasmon lies at 8.41 eV, where that polarisation's ε₁ rises through zero and ε₂, with the free electrons' part, is 1.3.", "For light polarised along b, the ε₂ of the transitions between bands is already over 1 at 0.3 eV, the lowest energy that is looked at, so no onset is given. A clear window, in which it stays under 1 just above the plasmon, is looked for only where the plasmon lies under 5 eV.", "At 633 nm, by axis, ε is −10 + 21i along a, −12 + 7.2i along b and −8.4 + 8.7i along c. Depending on the polarisation, it reflects 65% along a, 76% along b and 66% along c, a contrast of 11 points.", "The absorption of a small sphere of it in water has no strong, clear peak between 0.5 and 5 eV, but rises to 112 μm² per μm³ by 5 eV. The sphere's plasmon needs ε₁ near −3.5 and a small ε₂."]}, "run_times": {"this_property": ["r²SCAN single point with independent-particle optics (16 atoms, 160 k-points, 80-point k-mesh for the optics, 279 bands, k·p interpolation between the k-points): 3.8 min on 4 vCPUs (AMD EPYC)."]}}